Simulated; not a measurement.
{"material": "amorphous SiO₂/largely crystalline HfO₂ with an oxide layer of 50% Lu and 50% Nb", "family": "dipole layers between amorphous silica and largely crystalline hafnia", "design": {"dopant": "Nb", "codopant": "Lu", "share": 50}, "added_cations_1e14_per_cm2": {"Lu": 3.63, "Nb": 3.63}, "method": "Learned potentials made this structure. NEP89 quenched the two films, and PET-MAD relaxed them, and then, with every mass set to 25 u, melted the middle of the stack at 5000 K, held it at 3200 K for 4.5 ps, cooled it to 1400 K in 9 ps and then to 100 K, and relaxed it. r²SCAN at 500 eV (PAW, Γ point, dipole correction) then relaxed it for up to 12 steps, towards 0.12 eV/Å. Atoms tagged 0 stayed where the potentials put them, and those tagged 2 moved as one body. The undoped stacks' and crystalline oxides' values were calculated beforehand in the DFT code, with the same PAW files. A threshold shift is the vacuum step of a blank, which is the same stack with a layer of HfO₂, less this stack's.", "check_against_measurements": "This method missed its check: for six elements, differences between mean shifts were 0.32 V off, where 0.25 was allowed and predicting no change gives 0.44. That supports a large change's direction, and not its size. The other quantities are unchecked. No measured shift was compared for Lu. No measured shift was compared for Nb.", "limits": "There is no silicon channel, gate metal or fixed charge, and the layer was put at the interface by hand. The potentials have no explicit long-range electrostatics. PET-MAD's energies favour large dipoles more than r²SCAN's do, so it probably exaggerates differences between layers. The slab's free faces can set its gap. The melt's height is fixed by an assumed volume for each oxide, which the added thickness mostly repeats.", "note": "This is one small glass. Its step scatters from glass to glass by 0.6 to 1.2 V, depending on the layer, so only the mean of many is a prediction. A state's shares are as the DFT code divides it among the atoms, and another division would give other shares.", "zero_of_the_shifts": "The blank only adds HfO₂ to HfO₂, which should shift nothing, yet its vacuum step lies 0.26 ± 0.05 V from that of the stack with no layer, for an unknown cause. So the zero of these shifts is unsure by about that much, and those from the blank were mostly more negative than the measured ones.", "threshold_shift_of_all_cells_V": {"mean": 0.104, "standard_error": 0.074, "cells": 128, "mean_from_the_stack_with_no_layer": 0.369}, "r2SCAN": {"vacuum_step_hafnia_less_silica_eV": -1.805, "slab_gap_eV": 2.644, "highest_filled_state_shares": {"O": 0.91, "Si": 0.04, "Hf": 0.0, "Nb": 0.0, "Lu": 0.05}, "lowest_empty_state_shares": {"O": 0.32, "Si": 0.01, "Hf": 0.03, "Nb": 0.64, "Lu": 0.01}, "threshold_shift_V": 0.178, "largest_force_left_eV_per_angstrom": 0.101, "dopants": {"Lu": {"effective_coordination_number": 5.58, "oxygen_bond_angstrom": 2.25, "share_of_its_oxygens_on_Si": 0.63, "share_of_its_oxygens_on_Hf": 0.53}, "Nb": {"effective_coordination_number": 4.94, "oxygen_bond_angstrom": 1.935, "share_of_its_oxygens_on_Si": 0.26, "share_of_its_oxygens_on_Hf": 0.63}}, "Si_O_Si_bridges": 40, "oxygens_on_one_Si": 17, "O_O_bonds": 0}, "structure_from_the_learned_potentials": {"cell_angstrom": [10.5, 10.5, 29.0], "elements": "O O O Si O Si Si Si O O O O O O Si O Si Si O O O O O O Si O Si O O Si Si Si O Si O O O Si Si O O O O O O O O Si O O O Si O Si O O O O O O Si O Si O Si O Si O Si O Si O O O O O O O Hf O O O O O O Hf Hf Hf O Hf O Hf O O Hf O O O O O O O O O O Hf O O Hf O O O O Hf O Hf Hf O O O O Hf O Hf O O Hf O O O Hf Hf O O Hf Hf Hf Hf O Hf Hf O O Hf O O Nb O O Lu Lu Nb O Nb O Lu O Lu O O O O Nb O O O O O", "tags": "101000111111111001111000110001010101111100111011101011100000001001110000112112112122122211111222121211211222112211112222212112211111212222212221111111111111111111111111", "positions_angstrom": [[9.49, 6.042, 10.611], [4.009, 0.845, 5.628], [10.327, 2.4, 13.577], [4.506, 9.771, 5.743], [3.148, 3.468, 6.095], [2.521, 4.906, 6.692], [3.279, 4.938, 9.7], [8.943, 1.879, 9.744], [4.43, 8.911, 11.595], [0.695, 6.871, 12.44], [7.393, 1.496, 10.204], [6.514, 1.9, 17.787], [2.254, 5.543, 10.824], [8.867, 5.712, 19.132], [4.18, 0.021, 11.559], [4.399, 2.02, 7.988], [7.486, 9.611, 5.934], [3.99, 2.18, 9.537], [8.298, 9.371, 18.1], [3.592, 0.77, 10.248], [7.308, 2.235, 15.185], [7.993, 0.663, 5.793], [10.472, 0.589, 6.177], [8.596, 8.468, 5.52], [5.635, 8.107, 12.324], [7.241, 5.35, 9.57], [9.773, 7.464, 6.076], [3.448, 8.718, 5.032], [9.188, 4.302, 8.205], [2.95, 0.846, 14.271], [3.411, 1.947, 6.69], [8.793, 4.877, 9.699], [0.634, 7.739, 5.186], [1.25, 3.157, 14.058], [2.069, 1.305, 7.349], [2.674, 2.423, 13.839], [8.68, 8.691, 9.515], [7.728, 2.337, 16.779], [1.88, 5.778, 12.414], [9.091, 3.4, 10.397], [2.666, 6.396, 5.984], [0.243, 10.16, 8.573], [9.41, 8.652, 12.068], [2.894, 3.342, 9.775], [1.232, 4.473, 13.149], [9.349, 5.873, 6.003], [5.98, 9.792, 9.674], [10.19, 7.412, 11.299], [0.601, 8.05, 10.101], [8.902, 1.745, 8.071], [5.253, 2.864, 10.279], [9.834, 4.478, 6.717], [4.715, 5.512, 10.196], [6.332, 2.198, 11.217], [9.674, 0.815, 10.744], [1.863, 9.152, 6.872], [10.144, 7.732, 7.653], [6.03, 9.548, 5.161], [9.42, 3.087, 5.911], [0.948, 4.583, 6.866], [9.185, 1.55, 6.471], [3.348, 5.159, 8.049], [6.031, 6.392, 9.867], [7.209, 9.273, 7.497], [2.166, 7.961, 5.757], [5.582, 0.908, 11.961], [10.154, 8.695, 8.945], [6.948, 3.198, 12.297], [1.078, 0.036, 7.233], [4.611, 9.432, 7.341], [5.838, 8.989, 8.295], [5.655, 7.423, 8.684], [1.026, 5.18, 18.052], [2.954, 0.553, 19.627], [1.57, 4.147, 23.916], [8.716, 2.656, 19.436], [9.053, 1.368, 16.972], [4.009, 0.638, 23.966], [9.861, 4.06, 18.6], [3.0, 4.059, 20.227], [1.605, 2.4, 21.959], [8.525, 4.783, 14.566], [1.569, 0.646, 23.912], [6.822, 7.641, 23.917], [8.053, 0.43, 20.124], [5.447, 4.141, 22.443], [0.199, 4.143, 22.44], [8.115, 5.89, 23.54], [0.496, 0.655, 20.365], [9.567, 0.733, 18.933], [6.904, 10.076, 15.715], [6.791, 2.249, 19.863], [9.23, 7.186, 16.915], [4.012, 4.14, 23.967], [5.446, 0.639, 22.444], [9.26, 0.642, 23.968], [8.147, 0.891, 13.162], [1.607, 9.391, 21.958], [2.987, 9.054, 17.994], [9.263, 4.142, 23.966], [8.235, 3.891, 17.093], [3.002, 7.609, 19.934], [9.578, 2.394, 22.15], [4.183, 7.442, 16.288], [3.304, 2.596, 18.029], [8.113, 9.389, 23.542], [9.583, 9.395, 22.153], [4.33, 2.389, 22.153], [9.509, 7.734, 18.836], [5.478, 9.263, 18.196], [6.857, 5.892, 21.957], [9.581, 5.892, 22.147], [5.544, 7.558, 20.155], [7.591, 5.759, 16.083], [0.635, 2.287, 18.304], [2.039, 2.346, 19.855], [8.112, 2.391, 23.543], [4.332, 9.388, 22.15], [6.858, 9.386, 21.959], [6.822, 4.144, 23.913], [1.571, 7.64, 23.91], [6.754, 9.396, 19.759], [1.608, 5.888, 21.954], [2.069, 5.717, 19.868], [0.491, 7.6, 20.18], [4.332, 5.889, 22.15], [0.196, 0.645, 22.443], [5.581, 0.653, 20.258], [7.567, 7.566, 15.133], [6.122, 4.145, 20.165], [1.83, 9.355, 19.737], [2.458, 4.087, 17.07], [9.263, 7.64, 23.963], [0.313, 9.612, 18.301], [0.199, 7.641, 22.438], [5.45, 7.639, 22.443], [2.863, 5.889, 23.539], [2.862, 2.391, 23.542], [4.012, 7.639, 23.967], [6.911, 6.007, 19.758], [2.863, 9.388, 23.541], [6.855, 2.39, 21.96], [6.819, 0.64, 23.913], [8.396, 3.105, 13.649], [6.463, 7.289, 11.19], [3.077, 6.282, 13.344], [8.415, 8.85, 16.114], [5.858, 5.256, 15.33], [3.478, 5.813, 18.233], [4.143, 0.532, 17.767], [0.697, 0.818, 16.191], [4.325, 6.247, 14.878], [3.144, 0.151, 12.767], [6.505, 0.361, 14.111], [6.453, 6.4, 17.863], [10.167, 0.078, 12.876], [8.047, 7.826, 20.138], [7.736, 9.819, 10.878], [1.078, 3.131, 15.724], [6.635, 9.292, 12.905], [1.3, 0.317, 14.249], [5.34, 7.244, 13.598], [4.255, 7.634, 18.311], [3.259, 4.792, 15.5], [9.702, 9.761, 15.196], [4.762, 0.813, 14.47], [2.881, 0.669, 15.994], [0.426, 4.158, 20.322]]}, "structure_after_r2SCAN": {"cell_angstrom": [10.5, 10.5, 29.0], "elements": "O O O Si O Si Si Si O O O O O O Si O Si Si O O O O O O Si O Si O O Si Si Si O Si O O O Si Si O O O O O O O O Si O O O Si O Si O O O O O O Si O Si O Si O Si O Si O Si O O O O O O O Hf O O O O O O Hf Hf Hf O Hf O Hf O O Hf O O O O O O O O O O Hf O O Hf O O O O Hf O Hf Hf O O O O Hf O Hf O O Hf O O O Hf Hf O O Hf Hf Hf Hf O Hf Hf O O Hf O O Nb O O Lu Lu Nb O Nb O Lu O Lu O O O O Nb O O O O O", "tags": "101000111111111001111000110001010101111100111011101011100000001001110000112112112122122211111222121211211222112211112222212112211111212222212221111111111111111111111111", "positions_angstrom": [[9.349, 5.998, 10.519], [4.009, 0.845, 5.628], [10.264, 2.081, 13.433], [4.506, 9.771, 5.743], [3.148, 3.468, 6.095], [2.521, 4.906, 6.692], [3.203, 4.861, 9.666], [8.871, 1.836, 9.723], [4.365, 8.685, 11.384], [0.528, 6.636, 12.396], [7.31, 1.445, 10.131], [6.328, 1.433, 17.527], [2.106, 5.42, 10.734], [8.726, 5.172, 18.854], [4.143, -0.195, 11.374], [4.399, 2.02, 7.988], [7.486, 9.611, 5.934], [3.879, 2.096, 9.505], [8.147, 8.882, 17.868], [3.487, 0.652, 10.147], [7.188, 1.906, 14.958], [7.993, 0.663, 5.793], [10.472, 0.589, 6.177], [8.596, 8.468, 5.52], [5.527, 7.903, 12.204], [7.117, 5.215, 9.46], [9.773, 7.464, 6.076], [3.448, 8.718, 5.032], [9.188, 4.302, 8.205], [2.876, 0.529, 14.106], [3.411, 1.947, 6.69], [8.678, 4.809, 9.656], [0.634, 7.739, 5.186], [1.164, 2.861, 13.925], [2.069, 1.305, 7.349], [2.577, 2.113, 13.692], [8.644, 8.731, 9.477], [7.564, 1.908, 16.561], [1.7, 5.533, 12.32], [8.974, 3.353, 10.4], [2.666, 6.396, 5.984], [0.243, 10.16, 8.573], [9.282, 8.492, 12.022], [2.783, 3.266, 9.687], [1.102, 4.175, 13.001], [9.349, 5.873, 6.003], [5.896, 9.792, 9.675], [10.083, 7.288, 11.258], [0.526, 8.005, 10.122], [8.902, 1.745, 8.071], [5.092, 2.774, 10.324], [9.834, 4.478, 6.717], [4.617, 5.469, 10.191], [6.213, 2.061, 11.159], [9.614, 0.771, 10.692], [1.863, 9.152, 6.872], [10.144, 7.732, 7.653], [6.03, 9.548, 5.161], [9.42, 3.087, 5.911], [0.948, 4.583, 6.866], [9.185, 1.55, 6.471], [3.348, 5.159, 8.049], [5.956, 6.298, 9.8], [7.209, 9.273, 7.497], [2.166, 7.961, 5.757], [5.507, 0.728, 11.87], [10.127, 8.697, 8.943], [6.819, 3.037, 12.258], [1.078, 0.036, 7.233], [4.611, 9.432, 7.341], [5.838, 8.989, 8.295], [5.655, 7.423, 8.684], [0.902, 4.659, 17.821], [2.767, 0.033, 19.42], [1.373, 3.57, 23.645], [8.543, 2.135, 19.158], [8.872, 0.924, 16.733], [3.812, 0.061, 23.695], [9.731, 3.518, 18.298], [2.81, 3.538, 20.004], [1.408, 1.824, 21.688], [8.565, 4.426, 14.433], [1.372, 0.07, 23.641], [6.625, 7.065, 23.646], [7.886, -0.09, 19.899], [5.25, 3.564, 22.172], [0.001, 3.567, 22.169], [7.918, 5.313, 23.269], [0.297, 0.083, 20.108], [9.38, 0.19, 18.673], [6.818, 9.727, 15.529], [6.637, 1.714, 19.605], [9.084, 6.734, 16.647], [3.815, 3.563, 23.696], [5.249, 0.062, 22.173], [9.062, 0.066, 23.697], [8.048, 0.626, 12.953], [1.41, 8.815, 21.687], [2.847, 8.57, 17.781], [9.065, 3.565, 23.695], [8.061, 3.449, 16.878], [2.845, 7.092, 19.709], [9.381, 1.818, 21.879], [4.06, 6.963, 16.129], [3.145, 2.096, 17.836], [7.916, 8.813, 23.271], [9.386, 8.818, 21.882], [4.133, 1.813, 21.882], [9.356, 7.207, 18.574], [5.35, 8.734, 17.949], [6.66, 5.316, 21.686], [9.384, 5.316, 21.876], [5.387, 7.001, 19.894], [7.502, 5.371, 15.843], [0.454, 1.696, 18.055], [1.851, 1.828, 19.601], [7.915, 1.815, 23.272], [4.134, 8.812, 21.879], [6.661, 8.81, 21.688], [6.624, 3.567, 23.642], [1.374, 7.064, 23.639], [6.619, 8.853, 19.506], [1.41, 5.312, 21.683], [1.898, 5.203, 19.627], [0.333, 7.028, 19.917], [4.135, 5.313, 21.879], [-0.002, 0.069, 22.172], [5.409, 0.107, 19.964], [7.442, 7.196, 14.87], [5.953, 3.594, 19.908], [1.657, 8.83, 19.484], [2.46, 3.68, 16.881], [9.066, 7.063, 23.692], [0.148, 9.055, 18.06], [0.001, 7.064, 22.167], [5.253, 7.062, 22.172], [2.665, 5.312, 23.268], [2.664, 1.814, 23.27], [3.814, 7.062, 23.696], [6.776, 5.444, 19.482], [2.666, 8.812, 23.27], [6.658, 1.813, 21.689], [6.621, 0.064, 23.642], [8.354, 2.808, 13.458], [6.451, 7.109, 11.141], [2.907, 5.978, 13.257], [8.303, 8.456, 15.853], [5.831, 4.884, 14.954], [3.36, 5.294, 18.031], [4.02, 0.053, 17.594], [0.583, 0.421, 15.998], [4.242, 5.85, 14.66], [3.118, -0.13, 12.607], [6.402, 0.142, 13.989], [6.301, 5.888, 17.619], [10.136, -0.12, 12.689], [7.891, 7.27, 19.875], [7.647, 9.761, 10.89], [0.977, 2.797, 15.578], [6.495, 9.081, 12.815], [1.237, -0.009, 14.054], [5.131, 7.053, 13.459], [4.112, 7.146, 18.102], [3.271, 4.319, 15.289], [9.615, 9.393, 14.996], [4.667, 0.558, 14.369], [2.776, 0.256, 15.815], [0.24, 3.575, 20.05]]}, "run_times": ["melt and quench of 2 cells with the learned potential PET-MAD, 64 runs (168 atoms): 2,389 to 7,216 s each on 4 vCPUs (AMD EPYC, Intel Xeon).", "r²SCAN relaxation, 128 runs (168 atoms): 129 to 948 s each on 16 vCPUs (AMD EPYC, Intel Xeon).", "HSE06 single point, 4 runs (168 atoms): 418 to 875 s each on 16 vCPUs (AMD EPYC, Intel Xeon)."]}